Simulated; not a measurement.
{"formula": "KBrF4", "space_group": "I4/mcm", "property": "electric field gradients and quadrupole couplings", "method": {"name": "r²SCAN", "program": "dft", "known_error": "In our tests on 74 crystals, 83 quadrupole couplings of various elements lay typically 10% from the measured ones, and within 25% four times in five, though small ones can be far off."}, "notes": ["The gradients are for atoms at rest. Vzz is the tensor's principal value of largest size. A coupling is the size of eQVzz/h, for the isotope's tabulated quadrupole moment Q (Stone, IAEA, INDC(NDS)-0833, 2021).", "The remaining notes are on the crystal's structure and ground state.", "The gap of a halide in r²SCAN is typically 25 to 35% too narrow, by our tests."], "caution": "The crystal's structure or ground state is in some doubt; see the notes after the results.", "values": {"sites": {"K": {"Vzz_1e21_V_per_m2": 0.89, "asymmetry": 0.0, "isotope": "39K", "quadrupole_coupling_size_MHz": 1.3, "highest_NQR_line_MHz": 0.651}, "Br": {"Vzz_1e21_V_per_m2": -160, "asymmetry": 0.0, "Vzz_axis": "at right angles to c", "isotope": "79Br", "quadrupole_coupling_size_MHz": 1193, "highest_NQR_line_MHz": 596}, "F": {"Vzz_1e21_V_per_m2": 20.0, "asymmetry": 0.12}}}, "structure": {"cell": {"a": 6.17, "c": 11.058}, "sites": [["K", "4a", 0, 0, 0.25], ["Br", "4d", 0, 0.5, 0], ["F", "16l", 0.1551, 0.6551, 0.1226]], "relaxed_in": "r²SCAN", "starting_structure": "a measured one from the Crystallography Open Database"}, "ground_state": {"method": "r²SCAN", "program": "dft", "energy_above_hull_meV_per_atom": 0, "magnetic_order": "none"}, "notes_on_the_results": {"notes": ["Among the atoms of Br, Vzz lies along 2 different directions.", "By Löwdin's projections, Br's p orbital along the axis of Vzz holds 1.99 electrons, and the two across it 0.80 each on average. These counts move charge from anions to cations, so they compare only between sites with like neighbours, and to about 0.03 electron. In our tests such counts followed large changes of a gradient, but not always those of about 10%.", "The remaining notes are on the crystal's structure and ground state.", "Learned potentials relaxed some other structures of this formula and put them higher, and DFT didn't calculate them, so one may still be lower."]}, "run_times": {"this_property": ["r²SCAN single point with electric field gradients (12 atoms, 200 k-points): 6 s on 4 vCPUs (AMD EPYC).", "r²SCAN single point (12 atoms, 200 k-points): 8 s on 4 vCPUs (AMD EPYC).", "Together these used 56 vCPU-seconds."]}}